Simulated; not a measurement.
{"formula": "Mg6ZnIn", "space_group": "P4/mmm", "property": "relaxed structure and formation energy", "method": {"name": "r²SCAN", "program": "dft", "known_error": "On alloys and other crystals with few anions or none in our tests, it missed measured formation enthalpies by 0.05 eV per atom and volumes by 1.5% on average. Its competing phases and elements may have used any of our builds. Put on one zero, their energies agreed within 0.13 meV per atom in nine of ten, but about one magnetic run in fifty ended in another state."}, "notes": ["A learned potential took the relaxation's first steps, and DFT finished it. No distortion of lower symmetry was looked for, except any that an order of spins or orbitals brings, so the crystal may be unstable against one.", "The hull is built from a list of measured and predicted phases of these elements, in the same method. Most of those were relaxed by a learned potential and then loosely by DFT, which in a few left the potential's cell as it was.", "The states at the Fermi level are averaged over about 0.1 eV.", "A label such as Mg1 counts that element's sites, in the structure's order.", "The formation energy is relative to hcp Mg, hcp Zn and tetragonal In.", "Our list of phases has no other structure of this formula, so none was compared."], "structure": {"cell": {"a": 4.383, "c": 8.746}, "sites": [["Mg", "1a", 0, 0, 0], ["Mg", "1b", 0, 0, 0.5], ["Mg", "4i", 0, 0.5, 0.2393], ["Zn", "1c", 0.5, 0.5, 0], ["In", "1d", 0.5, 0.5, 0.5]], "relaxed_in": "r²SCAN", "before_relaxation": {"source": "a calculated one from the Alexandria database", "space_group": "P4/mmm", "cell": {"a": 4.414, "c": 8.832}, "sites": [["Mg", "1a", 0, 0, 0], ["Mg", "1b", 0, 0, 0.5], ["Mg", "4i", 0, 0.5, 0.2399], ["Zn", "1c", 0.5, 0.5, 0], ["In", "1d", 0.5, 0.5, 0.5]]}}, "values": {"formation_energy_eV_per_atom": -0.053, "energy_above_hull_meV_per_atom": 34, "cohesive_energy_eV_per_atom": 1.82, "band_gap_eV": 0.0, "states_at_fermi_level_per_eV_per_atom": 0.38, "unenhanced_sommerfeld_coefficient_mJ_per_K2_per_mol_of_atoms": 0.89, "density_g_per_cm3": 3.22, "volume_Å3_per_atom": 21.0, "magnetic_order": "none", "dimensions_of_bonding": 3, "is_polar": false, "nearest_neighbours_Å": {"Mg–Mg": 3.03, "Mg–Zn": 3.03, "Mg–In": 3.1}, "neighbours": {"Mg1": "8 Mg at 3.03 Å and 4 Zn at 3.10 Å [cuboctahedron]", "Mg2": "4 In at 3.10 Å and 8 Mg at 3.16 Å [cuboctahedron]", "Mg3": "8 Mg (2 at 3.03, 4 at 3.10 and 2 at 3.16 Å), 2 Zn at 3.03 Å and 2 In at 3.16 Å [cuboctahedron]", "Zn": "12 Mg (8 at 3.03 and 4 at 3.10 Å) [cuboctahedron]", "In": "12 Mg (4 at 3.10 and 8 at 3.16 Å) [cuboctahedron]"}, "lowest_mixture_of_other_formulas": [{"formula": "Mg3In", "space_group": "Pm-3m", "share_of_atoms": 0.5, "formation_energy_eV_per_atom": -0.111, "structure_is_from": "the Materials Project"}, {"formula": "Mg", "share_of_atoms": 0.312}, {"formula": "MgZn2", "space_group": "P6_3/mmc", "share_of_atoms": 0.188, "formation_energy_eV_per_atom": -0.165, "structure_is_from": "the Materials Project"}], "energy_above_that_mixture_meV_per_atom": 34}, "notes_on_the_results": {"notes": ["The relaxed crystal is itself among the listed phases, one from Alexandria.", "No moments survive from a start with parallel spins."]}, "run_times": {"relaxation_and_ground_state": ["The learned potential PET-MAD, first guess at the structure, which DFT may not use (8 atoms): 9 s on 4 vCPUs (AMD EPYC).", "r²SCAN single point, 4 runs (8 atoms): from 6 s (192 k-points, light settings) to 14 s (192 k-points, spin-polarised, light settings) on 4 vCPUs (Intel Xeon), summing to 40 s.", "r²SCAN relaxation (8 atoms, 216 k-points, 4 steps): 18 s on 4 vCPUs (Intel Xeon).", "r²SCAN single point with band energies (8 atoms, 294 k-points, bands at 144 k-points): 5 s on 16 vCPUs (Intel Xeon).", "Together these used 5.8 vCPU-minutes."]}}